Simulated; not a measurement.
{"formula": "Mg2ZrZn3", "space_group": "P4/mmm", "property": "relaxed structure and formation energy", "method": {"name": "r²SCAN", "program": "dft", "known_error": "On alloys and other crystals with few anions or none in our tests, it missed measured formation enthalpies by 0.05 eV per atom and volumes by 1.5% on average. Its competing phases and elements may have used any of our builds. Put on one zero, their energies agreed within 0.13 meV per atom in nine of ten, but about one magnetic run in fifty ended in another state."}, "notes": ["A learned potential took the relaxation's first steps, and DFT finished it. No distortion of lower symmetry was looked for, except any that an order of spins or orbitals brings, so the crystal may be unstable against one.", "The hull is built from a list of measured and predicted phases of these elements, in the same method. Most of those were relaxed by a learned potential and then loosely by DFT, which in a few left the potential's cell as it was.", "In our tests the cohesive energies of 22 transition metals missed by 0.4 eV per atom on average, and a compound carries its elements' errors in proportion.", "The states at the Fermi level are averaged over about 0.1 eV.", "A label such as Zn1 counts that element's sites, in the structure's order.", "The formation energy is relative to hcp Mg, ω-Zr (lower in r²SCAN than its usual form) and hcp Zn.", "Our list of phases has no other structure of this formula, so none was compared."], "values": {"formation_energy_eV_per_atom": -0.181, "energy_above_hull_meV_per_atom": 60, "cohesive_energy_eV_per_atom": 2.44, "band_gap_eV": 0.0, "states_at_fermi_level_per_eV_per_atom": 0.35, "unenhanced_sommerfeld_coefficient_mJ_per_K2_per_mol_of_atoms": 0.83, "density_g_per_cm3": 5.31, "volume_Å3_per_atom": 17.5, "magnetic_order": "none", "dimensions_of_bonding": 3, "is_polar": false, "nearest_neighbours_Å": {"Mg–Zn": 2.8, "Zr–Zn": 2.89}, "neighbours": {"Mg": "8 Zn (4 at 2.80 and 4 at 2.82 Å) and 4 Mg at 3.20 Å", "Zr": "8 Zn at 2.89 Å and 4 Zr at 3.20 Å", "Zn1": "8 Mg at 2.82 Å and 4 Zn at 3.20 Å", "Zn2": "4 Mg at 2.80 Å, 4 Zr at 2.89 Å and 4 Zn at 3.20 Å"}, "shortest_distances_of_other_pairs_Å": {"Mg–Zr": 3.46}, "lowest_mixture_of_other_formulas": [{"formula": "MgZrZn4", "space_group": "P6/mmm", "share_of_atoms": 0.5, "formation_energy_eV_per_atom": -0.294, "structure_is_by_analogy": true}, {"formula": "ZrZn2", "space_group": "Fd-3m", "share_of_atoms": 0.25, "formation_energy_eV_per_atom": -0.374, "structure_is_from": "the Materials Project"}, {"formula": "Mg", "share_of_atoms": 0.25}], "energy_above_that_mixture_meV_per_atom": 60}, "structure": {"cell": {"a": 3.197, "c": 10.273}, "sites": [["Mg", "2g", 0, 0, 0.3365], ["Zr", "1a", 0, 0, 0], ["Zn", "1d", 0.5, 0.5, 0.5], ["Zn", "2h", 0.5, 0.5, 0.176]], "relaxed_in": "r²SCAN", "before_relaxation": {"source": "a calculated one from the Alexandria database", "space_group": "P4/mmm", "cell": {"a": 3.208, "c": 10.519}, "sites": [["Mg", "2g", 0, 0, 0.3338], ["Zr", "1a", 0, 0, 0], ["Zn", "1d", 0.5, 0.5, 0.5], ["Zn", "2h", 0.5, 0.5, 0.172]]}}, "notes_on_the_results": {"notes": ["No lower state came from starting with parallel or opposed spins. The first, coarse run had moments, which died in the relaxation."]}, "run_times": {"relaxation_and_ground_state": ["The learned potential PET-MAD, first guess at the structure, which DFT may not use (6 atoms): 13 s on 4 vCPUs (AMD EPYC).", "r²SCAN single point, 10 runs: from 6 s (6 atoms, 288 k-points, light settings) to 17 s (12 atoms, 144 k-points, spin-polarised, light settings) on 4 vCPUs (AMD EPYC), summing to 96 s.", "r²SCAN relaxation, 2 runs (6 atoms, 384 k-points, spin-polarised, 5 steps): 10 to 11 s each on 16 vCPUs (AMD EPYC).", "r²SCAN single point with band energies (6 atoms, 432 k-points, bands at 207 k-points): 16 s on 4 vCPUs (AMD EPYC).", "Together these used 14 vCPU-minutes."]}}